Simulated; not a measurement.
{"formula": "CuCoGaO4", "space_group": "Imma", "property": "effective masses", "method": {"name": "r²SCAN+U without spin–orbit coupling or phonons, as the bare bands' conductivity masses, averaged over each edge's carriers at 300 K", "program": "The DFT code and BoltzTraP2 26.3.1", "known_error": "We have no test on magnets, whose masses depend strongly on the functional and the U."}, "notes": ["A carrier's mass is the harmonic mean over directions.", "The distance to the next band is the least at one k-point, among the states within 0.1 eV of the edge.", "The moments are held in their order, which a real crystal may have lost at 300 K. Another order, even of nearly the same energy, can halve or double a heavy mass.", "Values are capped at 50 mₑ. A heavier mass is only rough, and the interpolation's noise can make it far too light.", "These masses can depend strongly on the U, and with the same U two codes differed by a quarter in one of our tests. Real carriers in such a crystal may hop as small polarons, which are left out.", "The remaining notes are on the crystal's structure and ground state.", "r²SCAN binds monovalent Cu in oxides too weakly against divalent Cu and the metal, by about 0.1 eV for each Cu atom in our test against measurement. So it makes Cu₂O unstable against CuO and Cu, though the real one is stable.", "r²SCAN+U can choose the wrong magnetic order, or give one to a crystal that really has none."], "caution": "Some of these results are doubtful; see the notes after them.", "values": {"electron_mass_mₑ": 2.0, "electron_masses_by_direction_mₑ": {"along b": 1.1, "along a": 2.3, "along c": 4.4}, "electron_density_of_states_mass_mₑ": 3.0, "effective_density_of_conduction_states_at_300_K_per_cm3": 1.3e+20, "distance_to_the_next_conduction_band_of_its_spin_eV": 0.0, "hole_mass_mₑ": 1.8, "hole_masses_by_direction_mₑ": {"along a": 1.1, "along b": 1.3, "along c": "over 50"}, "hole_density_of_states_mass_mₑ": 3.1, "effective_density_of_valence_states_at_300_K_per_cm3": 1.4e+20, "distance_to_the_next_valence_band_of_its_spin_eV": 0.33}, "structure": {"cell": {"a": 5.872, "b": 5.873, "c": 8.314}, "sites": [["Cu", "4c", 0.25, 0.25, 0.25], ["Co", "4e", 0, 0.25, 0.6246], ["Ga", "4a", 0, 0, 0], ["O", "8h", 0, 0.0199, 0.2381], ["O", "8i", 0.2257, 0.25, 0.0102]], "relaxed_in": "r²SCAN+U (U = 2.3 eV on Co)", "starting_structure": "a calculated one from the Alexandria database"}, "ground_state": {"method": "r²SCAN+U", "program": "dft", "energy_above_hull_meV_per_atom": 27, "magnetic_order": "antiferromagnetic"}, "notes_on_the_results": {"notes": ["Holes: 1.13 mₑ along a, 1.33 along b and 320 along c, with a harmonic mean of 1.83. Their density-of-states mass, with all bands and valleys, is 3.08 mₑ. At the edge's own wavevector, the next band of its spin lies 0.54 eV lower. Among the states within 0.1 eV of the edge, that vertical distance falls to about 0.33 eV.", "The gap of these bands, 0.47 eV, is well under HSE06's, 1.61, but HSE06 can overstate the gaps of such compounds, so either may be the nearer.", "The real crystal may be a metal, without these band edges.", "The magnetic cell is twice as large as the crystal's primitive cell. That folds the bands, so the next band can be the same one, brought from another wavevector.", "The remaining notes are on the crystal's structure and ground state.", "One compound that might be among its lowest competing phases, Cu₅Co₁₉O₃₂ (structure by analogy, space group R3m, with 56 atoms in its primitive cell), went uncalculated, so the energy above the hull may be too low.", "The crystal has moments on Cu, which has no U, and in our tests on such compounds the gap in r²SCAN+U was typically a third of HSE06's."]}, "run_times": {"this_property": ["r²SCAN+U single point with band energies, 7 runs (28 atoms, 288 k-points, spin-polarised): from 30 s (bands at 1 k-point) to 2.5 min (bands at 320 k-points) on 16 vCPUs (AMD EPYC), summing to 9.9 min.", "BoltzTraP2, band interpolation and Boltzmann transport (28 atoms, 16 bands, 599 irreducible k-points): 28 s on 4 vCPUs (AMD EPYC).", "Together these used 2.7 vCPU-hours."]}}